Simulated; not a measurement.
{"formula": "HfF4", "space_group": "I4_1/amd", "property": "orbital make-up of the electronic states", "method": {"name": "r²SCAN, with Löwdin's projections of the states", "program": "our DFT code", "known_error": "In our tests on 61 crystals, our DFT code and VASP agreed within 0.05 eV on a centre and 1 point on a share nine times in ten, but another choice of orbitals often changes a share by 10 to 60% of itself, and typically moves a centre by 0.1 eV, or by 0.3 for an early metal's d and 0.7 for a metal's p."}, "notes": ["Our DFT code projects the states on free atoms' orbitals, made orthogonal by Löwdin's method, and our own script averages over energy, so counts and shares are approximate.", "A shell's centre is the mean energy of the middle 80% of its filled states, over all its element's atoms, and its marks are the means around their 10% and 90% points. Its count includes its share of the bonds, so a formally empty shell has one too.", "What a shell has below the lowest energy that is counted, as in the 2s bands of N, O and F, is left out, so its count can be short.", "Energies are from the valence-band top, and states are counted down to −12 eV. A shell may have gaps between its marks, so its centre is a mean and needn't be a level. Weight in a distant band can pull a mark far out, and the centre too.", "The shares of the highest filled and the lowest empty state are means over any states that are degenerate with them. Those within 0.3 eV can differ, since a flatter band nearby can outweigh that state.", "The rest of the states lies in shells that aren't named, such as most elements' outer s, or in no orbital, as between the atoms. Most metals' empty p shells aren't projected on, so their neighbours' counts and shares take in part of that weight.", "These states are calculated without spin–orbit coupling, which would split Hf 5d.", "The remaining notes are on the crystal's structure and ground state.", "The gap of a halide in r²SCAN is typically 25 to 35% too narrow, by our tests."], "values": {"filled_shells": {"Hf 5d": {"electrons_per_atom": 1.4, "centre_eV": -3.16, "lower_mark_eV": -4.0, "upper_mark_eV": -1.7}, "F 2p": {"electrons_per_atom": 5.5, "centre_eV": -1.91, "lower_mark_eV": -3.7, "upper_mark_eV": -0.5}}, "shares_within_0.3_eV_of_the_valence_band_top_percent": {"F 2p": 98, "Hf 5d": 1, "the rest": 1}, "shares_within_0.3_eV_of_the_conduction_band_bottom_percent": {"Hf 5d": 88, "F 2p": 10, "the rest": 2}, "shares_of_the_highest_filled_state_percent": {"F 2p": 99, "the rest": 1}, "shares_of_the_lowest_empty_state_percent": {"Hf 5d": 95, "F 2p": 4, "the rest": 1}}, "structure": {"origin_choice": 2, "cell": {"a": 6.492, "c": 5.646}, "sites": [["Hf", "4a", 0, 0.75, 0.125], ["F", "16h", 0, 0.0607, 0.1916]], "relaxed_in": "r²SCAN", "starting_structure": "a calculated one from the Open Quantum Materials Database"}, "ground_state": {"method": "r²SCAN", "program": "our DFT code", "energy_above_hull_meV_per_atom": 49, "magnetic_order": "none"}, "notes_on_the_results": {"notes": ["The remaining notes are on the crystal's structure and ground state.", "The crystal's relaxation began in space group I-42d with 10 atoms in the primitive cell, and ended within 0.03 Å of the higher symmetry of space group I4_1/amd.", "The crystal lies 49 meV per atom above another structure of this formula, one built by analogy with a form of ZrF₄, in space group P4_2/m.", "Another structure of this formula, a measured one (COD 1539700) in space group C2/c, lies 43 meV per atom below the crystal."]}, "run_times": {"this_property": ["Our DFT code, r²SCAN single point with density of states (10 atoms, 6×6×6 k-mesh, 13×13×13 k-mesh for the density of states): 18 s on 16 vCPUs (Intel Xeon)."]}}